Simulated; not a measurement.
{"formula": "Zr4GaN2", "space_group": "Cmcm", "property": "core-level shift in X-ray photoemission", "of": {"line": "Zr 3d", "reference": "zirconium, in space group 194"}, "method": {"name": "r²SCAN without spin–orbit coupling, with a core electron lifted to the Fermi level on one atom in a supercell of 70 atoms, and the valence electrons relaxed (ΔSCF). Our own script subtracts the reference crystal's result", "program": "VASP 6.6.1", "known_error": "In our tests on 43 lines of metals it missed the measured shifts by 0.3 eV on average, and Pd's and Pt's in intermetallics were about 0.6 too high."}, "notes": ["The sites of Zr are numbered as the structure lists them, and a value without a site is the mean over its atoms.", "A positive shift is a higher binding energy than the reference's. The initial-state part is from the level's depth in the ground state, and the screening part is positive where the hole is screened less well than in the reference. Satellites, vibrations and surfaces are left out.", "The level's depth is from the crystal's own cell, and the screening part from two runs of the supercell with the same settings, with the hole and without. There the hole's atom is a species of its own, and the others may have softer PAW files.", "The reference was calculated at its measured structure."], "structure": {"cell": {"a": 3.389, "b": 11.165, "c": 11.583}, "sites": [["Zr", "4a", 0, 0, 0], ["Zr", "4c", 0, 0.4218, 0.25], ["Zr", "8f", 0, 0.2618, 0.6054], ["Ga", "4c", 0, 0.11, 0.25], ["N", "8f", 0, 0.3671, 0.062]], "relaxed_in": "r²SCAN", "starting_structure": "a calculated one from the Alexandria database"}, "values": {"binding_energy_from_the_fermi_level_eV": 179.14, "binding_energy_shift_eV": 0.34, "initial_state_part_eV": 0.16, "screening_part_eV": 0.19, "binding_energy_from_the_fermi_level_by_site_eV": {"Zr1": 179.75, "Zr2": 178.93, "Zr3": 178.95}, "binding_energy_shift_by_site_eV": {"Zr1": 0.95, "Zr2": 0.13, "Zr3": 0.15}, "initial_state_part_by_site_eV": {"Zr1": 0.8, "Zr2": -0.09, "Zr3": -0.03}, "screening_part_by_site_eV": {"Zr1": 0.15, "Zr2": 0.22, "Zr3": 0.18}, "counted_from": "the Fermi level", "reference_counted_from": "the Fermi level"}, "ground_state": {"method": "r²SCAN", "program": "our DFT code", "energy_above_hull_meV_per_atom": 35, "magnetic_order": "none"}, "run_times": {"this_property": ["VASP, r²SCAN ground state with its core levels, 2 runs: 45 s (2 atoms, 5,733 k-points) and 7.4 min (14 atoms, 450 k-points) on 16 vCPUs (AMD EPYC).", "VASP, r²SCAN ΔSCF core-level binding energy from a ground state and a core-hole run, 4 runs: from 9.2 min (36 atoms, 48 k-points) to 18 min (70 atoms, 3×3×3 k-mesh) on 16 vCPUs, summing to 58 min.", "Together these used 18 vCPU-hours.", "Its runs, timed or not, include those on its reference."]}}